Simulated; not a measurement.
{"formula": "Li3Dy2ErS6", "space_group": "C2/m", "property": "band gap", "method": {"name": "HSE06, without phonons or spin–orbit coupling", "program": "our DFT code", "known_error": "In our tests on six semiconductors with 4f electrons in the core, HSE06's gap was narrower than the measured one, mostly an edge of absorption, by 0.35 eV on average and by up to 0.6."}, "notes": ["HSE06's band edges were sought on its k-mesh, at points where the ground state's bands lie at or near their edges, and where its own levels pointed to a narrower gap. So a place that symmetry doesn't fix is usually taken from those bands, and is only rough.", "Real 4f levels can lie within the gap, and absorb light below it.", "Coordinates of k are in the reciprocal axes of the conventional cell.", "The remaining notes are on the crystal's structure and ground state.", "Dy and Er are calculated as trivalent, with their 4f electrons held in the core, so those moments and levels are left out. Their PAW files are pslibrary's, regenerated with an added f projector that was set by agreement with VASP."], "structure": {"cell": {"a": 6.738, "b": 11.672, "c": 6.562, "beta": 110.01}, "sites": [["Li", "2a", 0, 0, 0], ["Li", "4g", 0, 0.3346, 0], ["Dy", "4h", 0, 0.1668, 0.5], ["Er", "2d", 0, 0.5, 0.5], ["S", "4i", 0.2519, 0, 0.7486], ["S", "8j", 0.2485, 0.3345, 0.749]], "relaxed_in": "r²SCAN", "starting_structure": "a calculated one from the Alexandria database"}, "values": {"band_gap_eV": 2.86, "gap_type": "indirect", "valence_top_at": "near k = (0, 0.22, 0)", "conduction_bottom_at": "zone-boundary point k = (0.5, 0.5, −0.5)", "least_direct_gap_eV": 3.39, "least_direct_gap_at": "near k = (0, 0.82, 0)"}, "ground_state": {"method": "r²SCAN", "program": "our DFT code", "energy_above_hull_meV_per_atom": 0, "band_gap_eV": 2.35, "magnetic_order_without_4f_moments": "none"}, "run_times": {"this_property": ["Our DFT code, HSE06 single point with band energies (12 atoms, 36 k-points, bands at 3 k-points): 1.8 min on 16 vCPUs (Intel Xeon)."]}}